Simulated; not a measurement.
{"formula": "Cu9Zn2Ge", "space_group": "P4/mmm", "property": "relaxed structure and formation energy", "method": {"name": "r²SCAN", "program": "dft", "known_error": "On alloys and other crystals with few anions or none in our tests, it missed measured formation enthalpies by 0.05 eV per atom and volumes by 1.5% on average. Its competing phases and elements may have used any of our builds. Put on one zero, their energies agreed within 0.13 meV per atom in nine of ten, but about one magnetic run in fifty ended in another state."}, "notes": ["A learned potential took the relaxation's first steps, and DFT finished it. No distortion of lower symmetry was looked for, except any that an order of spins or orbitals brings, so the crystal may be unstable against one.", "The hull is built from a list of measured and predicted phases of these elements, in the same method. Most of those were relaxed by a learned potential and then loosely by DFT, which in a few left the potential's cell as it was.", "In our tests the cohesive energies of 22 transition metals missed by 0.4 eV per atom on average, and a compound carries its elements' errors in proportion.", "The states at the Fermi level are averaged over about 0.1 eV.", "A label such as Cu1 counts that element's sites, in the structure's order.", "The formation energy is relative to fcc Cu, hcp Zn and diamond Ge.", "Our list of phases has no other structure of this formula, so none was compared."], "values": {"formation_energy_eV_per_atom": -0.04, "energy_above_hull_meV_per_atom": 10, "cohesive_energy_eV_per_atom": 3.53, "band_gap_eV": 0.0, "states_at_fermi_level_per_eV_per_atom": 0.25, "unenhanced_sommerfeld_coefficient_mJ_per_K2_per_mol_of_atoms": 0.59, "density_g_per_cm3": 8.9, "volume_Å3_per_atom": 12.05, "magnetic_order": "none", "dimensions_of_bonding": 3, "is_polar": false, "nearest_neighbours_Å": {"Cu–Cu": 2.55, "Cu–Zn": 2.55, "Cu–Ge": 2.57}, "neighbours": {"Cu1": "8 Cu at 2.57 Å and 4 Ge at 2.60 Å [cuboctahedron]", "Cu2": "4 Zn at 2.55 Å and 8 Cu (4 at 2.55 and 4 at 2.60 Å) [cuboctahedron]", "Cu3": "8 Cu (4 at 2.55 and 4 at 2.56 Å) and 4 Zn at 2.60 Å [cuboctahedron]", "Cu4": "8 Cu (2 at 2.56, 2 at 2.57 and 4 at 2.60 Å), 2 Zn at 2.56 Å and 2 Ge at 2.57 Å [cuboctahedron]", "Zn": "12 Cu (4 at 2.55, 4 at 2.56 and 4 at 2.60 Å) [cuboctahedron]", "Ge": "12 Cu (8 at 2.57 and 4 at 2.60 Å) [cuboctahedron]"}, "shortest_distances_of_other_pairs_Å": {"Zn–Zn": 3.54, "Zn–Ge": 3.59, "Ge–Ge": 3.67}, "lowest_mixture_of_other_formulas": [{"formula": "Cu3Zn", "space_group": "Pm-3m", "share_of_atoms": 0.667, "formation_energy_eV_per_atom": -0.076, "structure_is_by_analogy": true}, {"formula": "Cu", "share_of_atoms": 0.25}, {"formula": "Ge", "share_of_atoms": 0.083}], "energy_above_that_mixture_meV_per_atom": 10}, "structure": {"cell": {"a": 3.672, "c": 10.725}, "sites": [["Cu", "1a", 0, 0, 0], ["Cu", "2e", 0, 0.5, 0.5], ["Cu", "2g", 0, 0, 0.3345], ["Cu", "4i", 0, 0.5, 0.168], ["Zn", "2h", 0.5, 0.5, 0.3349], ["Ge", "1c", 0.5, 0.5, 0]], "relaxed_in": "r²SCAN", "before_relaxation": {"source": "a calculated one from the Alexandria database", "space_group": "P4/mmm", "cell": {"a": 3.676, "c": 11.161}, "sites": [["Cu", "1a", 0, 0, 0], ["Cu", "2e", 0, 0.5, 0.5], ["Cu", "2g", 0, 0, 0.3332], ["Cu", "4i", 0, 0.5, 0.1679], ["Zn", "2h", 0.5, 0.5, 0.3344], ["Ge", "1c", 0.5, 0.5, 0]]}}, "notes_on_the_results": {"notes": ["The relaxed crystal is itself among the listed phases, one from Alexandria.", "No lower state came from starting with parallel spins."]}, "run_times": {"relaxation_and_ground_state": ["The learned potential PET-MAD, first guess at the structure, which DFT may not use (12 atoms): 16 s on 4 vCPUs (AMD EPYC).", "r²SCAN single point, 5 runs (12 atoms): from 15 s (256 k-points, light settings) to 42 s (588 k-points) on 4 vCPUs (Intel Xeon), summing to 2.6 min.", "r²SCAN relaxation, 2 runs (12 atoms): 6 s (256 k-points, 5 steps) and 18 s (588 k-points, 6 steps) on 16 vCPUs.", "r²SCAN single point with band energies (12 atoms, 324 k-points, bands at 156 k-points): 17 s on 16 vCPUs (Intel Xeon).", "Together these used 22 vCPU-minutes."]}}